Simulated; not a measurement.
{"formula": "Sm2SnS5", "space_group": "Pbam", "property": "band gap", "method": {"name": "HSE06, without phonons or spin–orbit coupling", "program": "our DFT code", "known_error": "In our tests on six semiconductors with 4f electrons in the core, HSE06's gap was narrower than the measured one, mostly an edge of absorption, by 0.35 eV on average and by up to 0.6."}, "notes": ["HSE06's band edges were sought on its k-mesh, at points where the ground state's bands lie at or near their edges, and where its own levels pointed to a narrower gap. So a place that symmetry doesn't fix is usually taken from those bands, and is only rough.", "Real 4f levels can lie within the gap, and absorb light below it.", "Spin–orbit coupling, which is left out, may narrow this gap.", "Coordinates of k are in the reciprocal axes of the conventional cell.", "The remaining notes are on the crystal's structure and ground state.", "Sm is calculated as trivalent, with its 4f electrons held in the core, so their moment and levels are left out. Its PAW file is pslibrary's, regenerated with an added f projector that was set by agreement with VASP.", "The ground state's band edges weren't searched for again with spin–orbit coupling, so its gap with that may be too wide. The ground state's two gaps alone don't show whether spin–orbit coupling has inverted the bands.", "The ground state's values with spin–orbit coupling are our DFT code's without it, plus the changes that VASP finds in r²SCAN, since our DFT code can't add it with our PAW files that hold 4f electrons in the core."], "structure": {"cell": {"a": 7.835, "b": 11.414, "c": 3.867}, "sites": [["Sm", "4g", 0.0356, 0.327, 0], ["Sn", "2b", 0, 0, 0.5], ["S", "2d", 0, 0.5, 0.5], ["S", "4g", 0.1711, 0.0912, 0], ["S", "4h", 0.1709, 0.8057, 0.5]], "relaxed_in": "r²SCAN", "starting_structure": "a calculated one from the Materials Project"}, "values": {"band_gap_eV": 0.75, "gap_type": "indirect", "valence_top_at": "near k = (0, 0, 0.12)", "conduction_bottom_at": "Γ", "least_direct_gap_eV": 0.82, "least_direct_gap_at": "Γ", "band_gap_with_spin_orbit_eV": null}, "ground_state": {"method": "r²SCAN", "program": "our DFT code", "energy_above_hull_meV_per_atom": 0, "band_gap_eV": 0.3, "band_gap_with_spin_orbit_eV": 0.29, "magnetic_order_without_4f_moments": "none"}, "notes_on_the_results": {"notes": ["At their nearest, the two edges' k-points lie 0.20 Å⁻¹ apart.", "The gap with spin–orbit coupling isn't calculated, since our PAW files with 4f electrons in the core are only scalar-relativistic. The change that VASP finds in the ground state's gap can't stand in for it, since that gap is closed or may be inverted."]}, "run_times": {"this_property": ["Our DFT code, HSE06 single point with band energies (16 atoms, 48 k-points, bands at 1 k-point): 2.4 min on 16 vCPUs (AMD EPYC)."]}}